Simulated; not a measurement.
{"formula": "CaV2O(PO4)2", "space_group": "Pnma", "property": "infrared spectrum", "method": {"name": "r²SCAN+U (U = 1 eV on V), from the harmonic vibrations at Γ and the Born charges, with those charges from Berry phases, and with the electronic permittivity in HSE06", "program": "dft", "known_error": "In our tests of r²SCAN on 200 measured infrared and Raman lines of 41 crystals, half of the frequencies were within 1.6% and nine in ten within 7%, soft ones worst, but no intensity was compared with a measurement; none of those tests was on a magnet."}, "notes": ["In our tests HSE06's electronic permittivity was 5% below the measured one in MnO, and 7 to 25% below PBEsol+U's in four oxides.", "By symmetry, the optical modes are 24Ag + 15B1g + 24B2g + 15B3g, seen in Raman spectra alone; 26B1u + 17B2u + 26B3u, seen in infrared spectra alone; and 18Au, seen in neither.", "Only a few kinds of bond are examined in naming a mode's motion, so it may also stretch others.", "The lines are at their harmonic, transverse frequencies. Stability away from Γ wasn't calculated. Intensities are areas, averaged over directions and for a mole of the formula as it's written. A relative one has the largest as 100, and is null where symmetry forbids the line. Brackets give the direction of the field that is absorbed. Only the main shares of the kinetic energy are given.", "The remaining notes are on the crystal's structure and ground state.", "In our tests on oxides, the gap in r²SCAN with a U missed measured ones by 0.5 eV on average, and was about as often too wide as too narrow.", "r²SCAN+U can choose the wrong magnetic order, or give one to a crystal that really has none."], "caution": "Some of these results are doubtful; see the notes after them.", "structure": {"cell": {"a": 14.141, "b": 6.485, "c": 7.335}, "sites": [["Ca", "4c", 0.2192, 0.25, 0.1137], ["V", "4a", 0, 0, 0], ["V", "4c", 0.1189, 0.25, 0.6494], ["P", "4c", 0.3095, 0.25, 0.6143], ["P", "4c", 0.4314, 0.25, 0.1391], ["O", "4c", 0.0074, 0.25, 0.505], ["O", "4c", 0.0567, 0.25, 0.8775], ["O", "4c", 0.2357, 0.25, 0.4596], ["O", "4c", 0.2486, 0.25, 0.7883], ["O", "4c", 0.4816, 0.25, 0.3271], ["O", "8d", 0.1281, 0.5549, 0.1092], ["O", "8d", 0.1347, 0.5636, 0.6294]], "relaxed_in": "r²SCAN+U (U = 1 eV on V)", "starting_structure": "a measured one from the Crystallography Open Database"}, "values": {"infrared_active_lines": 69, "strongest_line_cm-1": 1052, "its_intensity_km_per_mol": 1099, "total_intensity_km_per_mol": 12108, "highest_polar_longitudinal_frequency_cm-1": 1261, "lines": [{"frequency_cm-1": 50, "symmetry": "B3u (∥ a)", "relative_intensity": 0, "raman_active": false, "kinetic_energy": "O 53%, V 28%, P 16%"}, {"frequency_cm-1": 67, "symmetry": "B1u (∥ c)", "relative_intensity": 0, "raman_active": false, "kinetic_energy": "O 56%, V 21%"}, {"frequency_cm-1": 86, "symmetry": "B2g", "relative_intensity": null, "raman_active": true, "kinetic_energy": "O 38%, Ca 38%, P 22%"}, {"frequency_cm-1": 86, "symmetry": "Au", "relative_intensity": null, "raman_active": false, "kinetic_energy": "O 41%, V 36%"}, {"frequency_cm-1": 88, "symmetry": "Ag", "relative_intensity": null, "raman_active": true, "kinetic_energy": "O 66%, P 22%", "motion": "shifts PO₄ groups"}, {"frequency_cm-1": 97, "symmetry": "Au", "relative_intensity": null, "raman_active": false, "kinetic_energy": "O 51%, V 26%"}, {"frequency_cm-1": 98, "symmetry": "Ag", "relative_intensity": null, "raman_active": true, "kinetic_energy": "Ca 68%, O 24%"}, {"frequency_cm-1": 98, "symmetry": "B3u (∥ a)", "relative_intensity": 0, "raman_active": false, "kinetic_energy": "Ca 46%, V 21%, O 20%"}, {"frequency_cm-1": 107, "symmetry": "B3g", "relative_intensity": null, "raman_active": true, "kinetic_energy": "O 62%, Ca 20%"}, {"frequency_cm-1": 112, "symmetry": "B2u (∥ b)", "relative_intensity": 3, "raman_active": false, "kinetic_energy": "O 71%, V 23%", "motion": "turns PO₄ groups"}, {"frequency_cm-1": 114, "symmetry": "B1g", "relative_intensity": null, "raman_active": true, "kinetic_energy": "O 88%", "motion": "turns PO₄ groups"}, {"frequency_cm-1": 114, "symmetry": "B3g", "relative_intensity": null, "raman_active": true, "kinetic_energy": "O 72%"}, {"frequency_cm-1": 118, "symmetry": "B1u (∥ c)", "relative_intensity": 12, "raman_active": false, "kinetic_energy": "Ca 73%"}, {"frequency_cm-1": 119, "symmetry": "B3u (∥ a)", "relative_intensity": 0, "raman_active": false, "kinetic_energy": "O 65%, Ca 22%", "motion": "turns PO₄ groups"}, {"frequency_cm-1": 126, "symmetry": "B1u (∥ c)", "relative_intensity": 2, "raman_active": false, "kinetic_energy": "O 62%, P 16%, V 16%"}, {"frequency_cm-1": 127, "symmetry": "B2g", "relative_intensity": null, "raman_active": true, "kinetic_energy": "O 66%, Ca 28%"}, {"frequency_cm-1": 138, "symmetry": "B2u (∥ b)", "relative_intensity": 3, "raman_active": false, "kinetic_energy": "O 63%, Ca 20%"}, {"frequency_cm-1": 140, "symmetry": "B1g", "relative_intensity": null, "raman_active": true, "kinetic_energy": "O 38%, Ca 31%, P 18%"}, {"frequency_cm-1": 149, "symmetry": "Ag", "relative_intensity": null, "raman_active": true, "kinetic_energy": "O 70%, Ca 19%"}, {"frequency_cm-1": 149, "symmetry": "B2g", "relative_intensity": null, "raman_active": true, "kinetic_energy": "O 45%, Ca 40%"}, {"frequency_cm-1": 155, "symmetry": "Au", "relative_intensity": null, "raman_active": false, "kinetic_energy": "O 70%, V 22%", "motion": "turns PO₄ groups"}, {"frequency_cm-1": 160, "symmetry": "B1u (∥ c)", "relative_intensity": 5, "raman_active": false, "kinetic_energy": "O 49%, Ca 22%, P 22%"}, {"frequency_cm-1": 162, "symmetry": "B1g", "relative_intensity": null, "raman_active": true, "kinetic_energy": "O 73%", "motion": "turns PO₄ groups"}, {"frequency_cm-1": 165, "symmetry": "B3u (∥ a)", "relative_intensity": 0, "raman_active": false, "kinetic_energy": "O 55%, Ca 23%, P 22%", "motion": "shifts PO₄ groups"}, {"frequency_cm-1": 170, "symmetry": "B2g", "relative_intensity": null, "raman_active": true, "kinetic_energy": "O 51%, Ca 30%"}, {"frequency_cm-1": 170, "symmetry": "Ag", "relative_intensity": null, "raman_active": true, "kinetic_energy": "Ca 44%, O 36%, P 18%"}, {"frequency_cm-1": 172, "symmetry": "Au", "relative_intensity": null, "raman_active": false, "kinetic_energy": "O 41%, Ca 32%, V 26%"}, {"frequency_cm-1": 172, "symmetry": "B3g", "relative_intensity": null, "raman_active": true, "kinetic_energy": "O 58%, Ca 25%"}, {"frequency_cm-1": 176, "symmetry": "B2u (∥ b)", "relative_intensity": 0, "raman_active": false, "kinetic_energy": "V 48%, Ca 27%, O 24%"}, {"frequency_cm-1": 181, "symmetry": "Au", "relative_intensity": null, "raman_active": false, "kinetic_energy": "O 72%"}, {"frequency_cm-1": 183, "symmetry": "B3g", "relative_intensity": null, "raman_active": true, "kinetic_energy": "O 65%, V 20%", "motion": "turns PO₄ groups"}, {"frequency_cm-1": 183, "symmetry": "B2u (∥ b)", "relative_intensity": 2, "raman_active": false, "kinetic_energy": "V 45%, O 42%"}, {"frequency_cm-1": 188, "symmetry": "B1g", "relative_intensity": null, "raman_active": true, "kinetic_energy": "O 53%, V 24%"}, {"frequency_cm-1": 193, "symmetry": "B2g", "relative_intensity": null, "raman_active": true, "kinetic_energy": "O 67%, P 20%", "motion": "shifts PO₄ groups"}, {"frequency_cm-1": 197, "symmetry": "Ag", "relative_intensity": null, "raman_active": true, "kinetic_energy": "O 54%, P 24%", "motion": "shifts PO₄ groups"}, {"frequency_cm-1": 202, "symmetry": "B1u (∥ c)", "relative_intensity": 4, "raman_active": false, "kinetic_energy": "O 57%, V 28%"}, {"frequency_cm-1": 202, "symmetry": "Au", "relative_intensity": null, "raman_active": false, "kinetic_energy": "V 65%, O 29%"}, {"frequency_cm-1": 205, "symmetry": "B3u (∥ a)", "relative_intensity": 9, "raman_active": false, "kinetic_energy": "Ca 54%, O 30%"}, {"frequency_cm-1": 220, "symmetry": "B1u (∥ c)", "relative_intensity": 0, "raman_active": false, "kinetic_energy": "Ca 42%, V 31%, O 20%"}, {"frequency_cm-1": 222, "symmetry": "B2u (∥ b)", "relative_intensity": 0, "raman_active": false, "kinetic_energy": "O 62%, V 29%"}, {"frequency_cm-1": 229, "symmetry": "B2g", "relative_intensity": null, "raman_active": true, "kinetic_energy": "O 57%, P 23%"}, {"frequency_cm-1": 230, "symmetry": "B2u (∥ b)", "relative_intensity": 2, "raman_active": false, "kinetic_energy": "O 54%, V 45%"}, {"frequency_cm-1": 231, "symmetry": "B1g", "relative_intensity": null, "raman_active": true, "kinetic_energy": "O 79%"}, {"frequency_cm-1": 231, "symmetry": "Au", "relative_intensity": null, "raman_active": false, "kinetic_energy": "O 67%, V 28%"}, {"frequency_cm-1": 238, "symmetry": "Ag", "relative_intensity": null, "raman_active": true, "kinetic_energy": "O 50%, Ca 21%, P 16%"}, {"frequency_cm-1": 242, "symmetry": "B1u (∥ c)", "relative_intensity": 14, "raman_active": false, "kinetic_energy": "O 53%, V 28%"}, {"frequency_cm-1": 244, "symmetry": "B3u (∥ a)", "relative_intensity": 4, "raman_active": false, "kinetic_energy": "O 54%, Ca 22%"}, {"frequency_cm-1": 249, "symmetry": "B3g", "relative_intensity": null, "raman_active": true, "kinetic_energy": "O 69%"}, {"frequency_cm-1": 251, "symmetry": "Ag", "relative_intensity": null, "raman_active": true, "kinetic_energy": "O 52%, V 30%"}, {"frequency_cm-1": 256, "symmetry": "B3u (∥ a)", "relative_intensity": 17, "raman_active": false, "kinetic_energy": "O 64%, V 21%"}, {"frequency_cm-1": 257, "symmetry": "B2g", "relative_intensity": null, "raman_active": true, "kinetic_energy": "V 40%, O 32%, Ca 26%"}, {"frequency_cm-1": 266, "symmetry": "B3g", "relative_intensity": null, "raman_active": true, "kinetic_energy": "O 92%", "motion": "turns PO₄ groups"}, {"frequency_cm-1": 267, "symmetry": "B3u (∥ a)", "relative_intensity": 2, "raman_active": false, "kinetic_energy": "O 49%, V 38%"}, {"frequency_cm-1": 270, "symmetry": "B1u (∥ c)", "relative_intensity": 1, "raman_active": false, "kinetic_energy": "O 78%"}, {"frequency_cm-1": 271, "symmetry": "B2g", "relative_intensity": null, "raman_active": true, "kinetic_energy": "O 56%, V 32%"}, {"frequency_cm-1": 273, "symmetry": "Au", "relative_intensity": null, "raman_active": false, "kinetic_energy": "V 49%, O 37%"}, {"frequency_cm-1": 275, "symmetry": "B1g", "relative_intensity": null, "raman_active": true, "kinetic_energy": "O 85%"}, {"frequency_cm-1": 275, "symmetry": "Ag", "relative_intensity": null, "raman_active": true, "kinetic_energy": "O 52%, V 42%"}, {"frequency_cm-1": 277, "symmetry": "B2u (∥ b)", "relative_intensity": 9, "raman_active": false, "kinetic_energy": "O 52%, V 34%"}, {"frequency_cm-1": 292, "symmetry": "B1u (∥ c)", "relative_intensity": 8, "raman_active": false, "kinetic_energy": "O 65%, V 24%"}, {"frequency_cm-1": 292, "symmetry": "B2u (∥ b)", "relative_intensity": 1, "raman_active": false, "kinetic_energy": "O 55%, V 44%"}, {"frequency_cm-1": 293, "symmetry": "Au", "relative_intensity": null, "raman_active": false, "kinetic_energy": "O 51%, V 46%"}, {"frequency_cm-1": 294, "symmetry": "Ag", "relative_intensity": null, "raman_active": true, "kinetic_energy": "O 73%"}, {"frequency_cm-1": 303, "symmetry": "B3u (∥ a)", "relative_intensity": 2, "raman_active": false, "kinetic_energy": "O 53%, V 41%"}, {"frequency_cm-1": 307, "symmetry": "B2g", "relative_intensity": null, "raman_active": true, "kinetic_energy": "O 64%"}, {"frequency_cm-1": 326, "symmetry": "Ag", "relative_intensity": null, "raman_active": true, "kinetic_energy": "O 78%"}, {"frequency_cm-1": 334, "symmetry": "B2u (∥ b)", "relative_intensity": 34, "raman_active": false, "kinetic_energy": "O 73%, Ca 17%"}, {"frequency_cm-1": 337, "symmetry": "B1u (∥ c)", "relative_intensity": 4, "raman_active": false, "kinetic_energy": "V 72%, O 26%"}, {"frequency_cm-1": 342, "symmetry": "Au", "relative_intensity": null, "raman_active": false, "kinetic_energy": "O 76%, Ca 16%"}, {"frequency_cm-1": 343, "symmetry": "B3u (∥ a)", "relative_intensity": 0, "raman_active": false, "kinetic_energy": "V 52%, O 41%"}, {"frequency_cm-1": 344, "symmetry": "B1g", "relative_intensity": null, "raman_active": true, "kinetic_energy": "O 74%, Ca 22%"}, {"frequency_cm-1": 345, "symmetry": "B3u (∥ a)", "relative_intensity": 0, "raman_active": false, "kinetic_energy": "V 61%, O 35%"}, {"frequency_cm-1": 346, "symmetry": "B3g", "relative_intensity": null, "raman_active": true, "kinetic_energy": "O 71%, Ca 23%", "motion": "turns PO₄ groups"}, {"frequency_cm-1": 346, "symmetry": "B2g", "relative_intensity": null, "raman_active": true, "kinetic_energy": "O 78%"}, {"frequency_cm-1": 370, "symmetry": "B1g", "relative_intensity": null, "raman_active": true, "kinetic_energy": "O 96%", "motion": "bends PO₄ groups"}, {"frequency_cm-1": 373, "symmetry": "Ag", "relative_intensity": null, "raman_active": true, "kinetic_energy": "V 48%, O 45%", "motion": "stretches V–O"}, {"frequency_cm-1": 375, "symmetry": "B2u (∥ b)", "relative_intensity": 6, "raman_active": false, "kinetic_energy": "O 82%"}, {"frequency_cm-1": 377, "symmetry": "B1u (∥ c)", "relative_intensity": 0, "raman_active": false, "kinetic_energy": "V 56%, O 40%", "motion": "stretches V–O"}, {"frequency_cm-1": 379, "symmetry": "Au", "relative_intensity": null, "raman_active": false, "kinetic_energy": "O 85%"}, {"frequency_cm-1": 381, "symmetry": "B3g", "relative_intensity": null, "raman_active": true, "kinetic_energy": "O 98%", "motion": "bends PO₄ groups"}, {"frequency_cm-1": 387, "symmetry": "B3u (∥ a)", "relative_intensity": 55, "raman_active": false, "kinetic_energy": "V 66%, O 30%", "motion": "stretches V–O"}, {"frequency_cm-1": 392, "symmetry": "B2u (∥ b)", "relative_intensity": 21, "raman_active": false, "kinetic_energy": "O 69%, V 31%", "motion": "stretches V–O"}, {"frequency_cm-1": 393, "symmetry": "Au", "relative_intensity": null, "raman_active": false, "kinetic_energy": "O 69%, V 30%", "motion": "stretches V–O"}, {"frequency_cm-1": 395, "symmetry": "B1g", "relative_intensity": null, "raman_active": true, "kinetic_energy": "O 55%, V 39%", "motion": "stretches V–O"}, {"frequency_cm-1": 396, "symmetry": "B3g", "relative_intensity": null, "raman_active": true, "kinetic_energy": "O 55%, V 41%", "motion": "stretches V–O"}, {"frequency_cm-1": 396, "symmetry": "Au", "relative_intensity": null, "raman_active": false, "kinetic_energy": "O 91%", "motion": "bends PO₄ groups"}, {"frequency_cm-1": 400, "symmetry": "B1u (∥ c)", "relative_intensity": 0, "raman_active": false, "kinetic_energy": "V 70%, O 24%", "motion": "stretches V–O"}, {"frequency_cm-1": 404, "symmetry": "B2g", "relative_intensity": null, "raman_active": true, "kinetic_energy": "O 44%, V 36%, P 19%"}, {"frequency_cm-1": 404, "symmetry": "B3u (∥ a)", "relative_intensity": 53, "raman_active": false, "kinetic_energy": "V 63%, O 33%", "motion": "stretches V–O"}, {"frequency_cm-1": 408, "symmetry": "B2u (∥ b)", "relative_intensity": 2, "raman_active": false, "kinetic_energy": "O 82%", "motion": "bends PO₄ groups"}, {"frequency_cm-1": 418, "symmetry": "B1u (∥ c)", "relative_intensity": 9, "raman_active": false, "kinetic_energy": "O 48%, V 42%"}, {"frequency_cm-1": 423, "symmetry": "B3g", "relative_intensity": null, "raman_active": true, "kinetic_energy": "O 92%", "motion": "bends PO₄ groups"}, {"frequency_cm-1": 423, "symmetry": "B1g", "relative_intensity": null, "raman_active": true, "kinetic_energy": "O 91%", "motion": "bends PO₄ groups"}, {"frequency_cm-1": 425, "symmetry": "Au", "relative_intensity": null, "raman_active": false, "kinetic_energy": "O 56%, V 36%", "motion": "stretches V–O"}, {"frequency_cm-1": 428, "symmetry": "B2u (∥ b)", "relative_intensity": 62, "raman_active": false, "kinetic_energy": "O 66%, V 29%", "motion": "stretches V–O"}, {"frequency_cm-1": 444, "symmetry": "Ag", "relative_intensity": null, "raman_active": true, "kinetic_energy": "O 89%", "motion": "bends PO₄ groups"}, {"frequency_cm-1": 448, "symmetry": "B2g", "relative_intensity": null, "raman_active": true, "kinetic_energy": "O 80%", "motion": "bends PO₄ groups"}, {"frequency_cm-1": 455, "symmetry": "B1g", "relative_intensity": null, "raman_active": true, "kinetic_energy": "O 93%", "motion": "stretches V–O"}, {"frequency_cm-1": 455, "symmetry": "B3g", "relative_intensity": null, "raman_active": true, "kinetic_energy": "O 93%", "motion": "stretches V–O"}, {"frequency_cm-1": 461, "symmetry": "B1u (∥ c)", "relative_intensity": 3, "raman_active": false, "kinetic_energy": "O 80%, V 17%", "motion": "bends PO₄ groups"}, {"frequency_cm-1": 466, "symmetry": "B3u (∥ a)", "relative_intensity": 2, "raman_active": false, "kinetic_energy": "O 83%", "motion": "bends PO₄ groups"}, {"frequency_cm-1": 505, "symmetry": "B2g", "relative_intensity": null, "raman_active": true, "kinetic_energy": "O 94%", "motion": "bends PO₄ groups"}, {"frequency_cm-1": 514, "symmetry": "Ag", "relative_intensity": null, "raman_active": true, "kinetic_energy": "O 88%", "motion": "bends PO₄ groups"}, {"frequency_cm-1": 515, "symmetry": "B3u (∥ a)", "relative_intensity": 0, "raman_active": false, "kinetic_energy": "O 84%", "motion": "bends PO₄ groups"}, {"frequency_cm-1": 519, "symmetry": "B1u (∥ c)", "relative_intensity": 4, "raman_active": false, "kinetic_energy": "O 78%, P 15%", "motion": "bends PO₄ groups"}, {"frequency_cm-1": 544, "symmetry": "B2g", "relative_intensity": null, "raman_active": true, "kinetic_energy": "O 79%, P 20%", "motion": "bends PO₄ groups"}, {"frequency_cm-1": 556, "symmetry": "Ag", "relative_intensity": null, "raman_active": true, "kinetic_energy": "O 78%, P 17%", "motion": "bends PO₄ groups"}, {"frequency_cm-1": 559, "symmetry": "B1u (∥ c)", "relative_intensity": 10, "raman_active": false, "kinetic_energy": "O 74%, P 19%", "motion": "bends PO₄ groups"}, {"frequency_cm-1": 563, "symmetry": "B3u (∥ a)", "relative_intensity": 0, "raman_active": false, "kinetic_energy": "O 75%, P 17%", "motion": "bends PO₄ groups"}, {"frequency_cm-1": 578, "symmetry": "Ag", "relative_intensity": null, "raman_active": true, "kinetic_energy": "O 75%, P 22%", "motion": "bends PO₄ groups"}, {"frequency_cm-1": 586, "symmetry": "Au", "relative_intensity": null, "raman_active": false, "kinetic_energy": "O 78%, P 18%", "motion": "bends PO₄ groups"}, {"frequency_cm-1": 586, "symmetry": "B2u (∥ b)", "relative_intensity": 18, "raman_active": false, "kinetic_energy": "O 78%, P 17%", "motion": "bends PO₄ groups"}, {"frequency_cm-1": 589, "symmetry": "B2g", "relative_intensity": null, "raman_active": true, "kinetic_energy": "O 70%, P 24%", "motion": "bends PO₄ groups"}, {"frequency_cm-1": 591, "symmetry": "B3u (∥ a)", "relative_intensity": 0, "raman_active": false, "kinetic_energy": "O 64%, P 27%", "motion": "bends PO₄ groups"}, {"frequency_cm-1": 593, "symmetry": "B3g", "relative_intensity": null, "raman_active": true, "kinetic_energy": "O 73%, P 27%", "motion": "bends PO₄ groups"}, {"frequency_cm-1": 595, "symmetry": "Ag", "relative_intensity": null, "raman_active": true, "kinetic_energy": "O 73%, P 27%", "motion": "bends PO₄ groups"}, {"frequency_cm-1": 596, "symmetry": "B1u (∥ c)", "relative_intensity": 0, "raman_active": false, "kinetic_energy": "O 62%, P 28%", "motion": "bends PO₄ groups"}, {"frequency_cm-1": 598, "symmetry": "B1g", "relative_intensity": null, "raman_active": true, "kinetic_energy": "O 77%, P 20%", "motion": "bends PO₄ groups"}, {"frequency_cm-1": 601, "symmetry": "B3g", "relative_intensity": null, "raman_active": true, "kinetic_energy": "O 81%, P 17%", "motion": "bends PO₄ groups"}, {"frequency_cm-1": 601, "symmetry": "B3u (∥ a)", "relative_intensity": 45, "raman_active": false, "kinetic_energy": "O 74%, P 23%", "motion": "bends PO₄ groups"}, {"frequency_cm-1": 602, "symmetry": "B1g", "relative_intensity": null, "raman_active": true, "kinetic_energy": "O 78%, P 22%", "motion": "bends PO₄ groups"}, {"frequency_cm-1": 609, "symmetry": "B2u (∥ b)", "relative_intensity": 6, "raman_active": false, "kinetic_energy": "O 68%, P 23%", "motion": "bends PO₄ groups"}, {"frequency_cm-1": 614, "symmetry": "Au", "relative_intensity": null, "raman_active": false, "kinetic_energy": "O 69%, P 22%", "motion": "bends PO₄ groups"}, {"frequency_cm-1": 615, "symmetry": "B1u (∥ c)", "relative_intensity": 10, "raman_active": false, "kinetic_energy": "O 73%, P 21%", "motion": "bends PO₄ groups"}, {"frequency_cm-1": 640, "symmetry": "B2g", "relative_intensity": null, "raman_active": true, "kinetic_energy": "O 85%", "motion": "bends PO₄ groups"}, {"frequency_cm-1": 645, "symmetry": "B1u (∥ c)", "relative_intensity": 49, "raman_active": false, "kinetic_energy": "O 86%", "motion": "stretches V–O"}, {"frequency_cm-1": 645, "symmetry": "Ag", "relative_intensity": null, "raman_active": true, "kinetic_energy": "O 86%", "motion": "stretches V–O"}, {"frequency_cm-1": 646, "symmetry": "B2g", "relative_intensity": null, "raman_active": true, "kinetic_energy": "O 82%", "motion": "stretches V–O"}, {"frequency_cm-1": 649, "symmetry": "B3u (∥ a)", "relative_intensity": 5, "raman_active": false, "kinetic_energy": "O 73%, P 22%", "motion": "bends PO₄ groups"}, {"frequency_cm-1": 658, "symmetry": "B3u (∥ a)", "relative_intensity": 3, "raman_active": false, "kinetic_energy": "O 82%", "motion": "bends PO₄ groups"}, {"frequency_cm-1": 666, "symmetry": "Ag", "relative_intensity": null, "raman_active": true, "kinetic_energy": "O 70%, P 25%", "motion": "bends PO₄ groups"}, {"frequency_cm-1": 668, "symmetry": "B2g", "relative_intensity": null, "raman_active": true, "kinetic_energy": "O 71%, P 23%", "motion": "bends PO₄ groups"}, {"frequency_cm-1": 668, "symmetry": "B1u (∥ c)", "relative_intensity": 7, "raman_active": false, "kinetic_energy": "O 76%, P 20%", "motion": "bends PO₄ groups"}, {"frequency_cm-1": 957, "symmetry": "B3u (∥ a)", "relative_intensity": 13, "raman_active": false, "kinetic_energy": "O 98%", "motion": "stretches P–O symmetrically"}, {"frequency_cm-1": 957, "symmetry": "Ag", "relative_intensity": null, "raman_active": true, "kinetic_energy": "O 98%", "motion": "stretches P–O symmetrically"}, {"frequency_cm-1": 958, "symmetry": "B1u (∥ c)", "relative_intensity": 3, "raman_active": false, "kinetic_energy": "O 98%", "motion": "stretches P–O symmetrically"}, {"frequency_cm-1": 959, "symmetry": "B2g", "relative_intensity": null, "raman_active": true, "kinetic_energy": "O 99%", "motion": "stretches P–O symmetrically"}, {"frequency_cm-1": 997, "symmetry": "B3u (∥ a)", "relative_intensity": 3, "raman_active": false, "kinetic_energy": "O 77%, P 23%", "motion": "stretches P–O"}, {"frequency_cm-1": 998, "symmetry": "B1u (∥ c)", "relative_intensity": 82, "raman_active": false, "kinetic_energy": "O 77%, P 23%", "motion": "stretches P–O"}, {"frequency_cm-1": 999, "symmetry": "Au", "relative_intensity": null, "raman_active": false, "kinetic_energy": "O 58%, P 42%", "motion": "stretches P–O antisymmetrically"}, {"frequency_cm-1": 1000, "symmetry": "B2u (∥ b)", "relative_intensity": 84, "raman_active": false, "kinetic_energy": "O 58%, P 42%", "motion": "stretches P–O antisymmetrically"}, {"frequency_cm-1": 1010, "symmetry": "Ag", "relative_intensity": null, "raman_active": true, "kinetic_energy": "O 61%, P 39%", "motion": "stretches P–O antisymmetrically"}, {"frequency_cm-1": 1011, "symmetry": "B1u (∥ c)", "relative_intensity": 22, "raman_active": false, "kinetic_energy": "O 60%, P 40%", "motion": "stretches P–O antisymmetrically"}, {"frequency_cm-1": 1018, "symmetry": "Ag", "relative_intensity": null, "raman_active": true, "kinetic_energy": "O 75%, P 25%", "motion": "stretches P–O"}, {"frequency_cm-1": 1020, "symmetry": "B2g", "relative_intensity": null, "raman_active": true, "kinetic_energy": "O 81%, P 19%", "motion": "stretches P–O"}, {"frequency_cm-1": 1022, "symmetry": "B1g", "relative_intensity": null, "raman_active": true, "kinetic_energy": "O 61%, P 39%", "motion": "stretches P–O antisymmetrically"}, {"frequency_cm-1": 1024, "symmetry": "B3g", "relative_intensity": null, "raman_active": true, "kinetic_energy": "O 60%, P 40%", "motion": "stretches P–O antisymmetrically"}, {"frequency_cm-1": 1028, "symmetry": "B3u (∥ a)", "relative_intensity": 12, "raman_active": false, "kinetic_energy": "O 61%, P 38%", "motion": "stretches P–O antisymmetrically"}, {"frequency_cm-1": 1034, "symmetry": "B2g", "relative_intensity": null, "raman_active": true, "kinetic_energy": "O 63%, P 36%", "motion": "stretches P–O antisymmetrically"}, {"frequency_cm-1": 1039, "symmetry": "Ag", "relative_intensity": null, "raman_active": true, "kinetic_energy": "O 79%, P 21%", "motion": "stretches P–O"}, {"frequency_cm-1": 1041, "symmetry": "B1u (∥ c)", "relative_intensity": 13, "raman_active": false, "kinetic_energy": "O 62%, P 37%", "motion": "stretches P–O antisymmetrically"}, {"frequency_cm-1": 1050, "symmetry": "B3u (∥ a)", "relative_intensity": 84, "raman_active": false, "kinetic_energy": "O 67%, P 33%", "motion": "stretches P–O antisymmetrically"}, {"frequency_cm-1": 1052, "symmetry": "B2u (∥ b)", "relative_intensity": 100, "raman_active": false, "kinetic_energy": "O 59%, P 41%", "motion": "stretches P–O antisymmetrically"}, {"frequency_cm-1": 1054, "symmetry": "Au", "relative_intensity": null, "raman_active": false, "kinetic_energy": "O 59%, P 41%", "motion": "stretches P–O antisymmetrically"}, {"frequency_cm-1": 1055, "symmetry": "B3g", "relative_intensity": null, "raman_active": true, "kinetic_energy": "O 59%, P 41%", "motion": "stretches P–O antisymmetrically"}, {"frequency_cm-1": 1057, "symmetry": "B1u (∥ c)", "relative_intensity": 19, "raman_active": false, "kinetic_energy": "O 78%, P 21%", "motion": "stretches P–O"}, {"frequency_cm-1": 1058, "symmetry": "B3u (∥ a)", "relative_intensity": 48, "raman_active": false, "kinetic_energy": "O 71%, P 28%", "motion": "stretches P–O"}, {"frequency_cm-1": 1058, "symmetry": "B1g", "relative_intensity": null, "raman_active": true, "kinetic_energy": "O 58%, P 41%", "motion": "stretches P–O antisymmetrically"}, {"frequency_cm-1": 1064, "symmetry": "B2g", "relative_intensity": null, "raman_active": true, "kinetic_energy": "O 72%, P 28%", "motion": "stretches P–O antisymmetrically"}, {"frequency_cm-1": 1096, "symmetry": "Ag", "relative_intensity": null, "raman_active": true, "kinetic_energy": "O 62%, P 37%", "motion": "stretches P–O antisymmetrically"}, {"frequency_cm-1": 1123, "symmetry": "B2g", "relative_intensity": null, "raman_active": true, "kinetic_energy": "O 61%, P 39%", "motion": "stretches P–O antisymmetrically"}, {"frequency_cm-1": 1147, "symmetry": "Ag", "relative_intensity": null, "raman_active": true, "kinetic_energy": "O 67%, P 33%", "motion": "stretches P–O antisymmetrically"}, {"frequency_cm-1": 1156, "symmetry": "B2g", "relative_intensity": null, "raman_active": true, "kinetic_energy": "O 64%, P 36%", "motion": "stretches P–O antisymmetrically"}, {"frequency_cm-1": 1192, "symmetry": "B3u (∥ a)", "relative_intensity": 53, "raman_active": false, "kinetic_energy": "O 66%, P 33%", "motion": "stretches P–O antisymmetrically"}, {"frequency_cm-1": 1227, "symmetry": "B1u (∥ c)", "relative_intensity": 48, "raman_active": false, "kinetic_energy": "O 65%, P 35%", "motion": "stretches P–O antisymmetrically"}]}, "ground_state": {"method": "r²SCAN+U", "program": "dft", "energy_above_hull_meV_per_atom": 0, "magnetic_order": "ferromagnetic", "kind_of_order_is_decided_in_this_method": false}, "notes_on_the_results": {"notes": ["The second strongest line, at 1050 cm⁻¹, is 84% as strong as the strongest, so a small error could make them change places.", "The Born charges, as means over directions and each element's atoms, are 2.55 for Ca, 3.52 for V, 3.79 for P and −1.91 for O. A line's dipole needn't follow from the mean Born charges, since their principal values run from 2.36 to 4.74 for V, from 2.55 to 4.74 for P and from −3.97 to −0.87 for O.", "The remaining notes are on the crystal's structure and ground state.", "The magnetic order is undecided, since the lowest states are too close to rank with confidence."]}, "run_times": {"this_property": ["r²SCAN+U finite-difference Γ-point phonons with their ground state (56 atoms, 48 k-points, spin-polarised): 52 min on 16 vCPUs (AMD EPYC).", "r²SCAN+U single point with Berry-phase polarisation, 52 runs (56 atoms, 90 k-points, spin-polarised): 42 s to 11 min each on 16 vCPUs, summing to 3.0 h.", "HSE06 single point (56 atoms, 18 k-points, spin-polarised): 29 min on 16 vCPUs (AMD EPYC).", "HSE06 DFPT permittivity and Born charges with their ground state (56 atoms, 18 k-points, further k-points of its own for the field's response, spin-polarised): 34 min on 32 vCPUs (Intel Xeon).", "Together these used 88 vCPU-hours."]}}